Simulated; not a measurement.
{"formula": "BaBe2(BO3)2", "space_group": "Fddd", "property": "Raman spectrum", "method": {"name": "harmonic modes at Γ, from force constants, Born charges and Raman tensors by perturbation theory in r²SCAN, with Placzek's formula for a powder's areas at 532 nm and 300 K, off resonance", "program": "The DFT code, with our own scripts for the modes, their symmetries and their areas", "known_error": "In our tests on 40 insulators, half of 110 measured Raman lines were met within 1.4%, and nine in ten within 7%; the line of largest area was the one that is measured strongest in 8 of 10 crystals (whose spectra we took from memory), and no efficiency was set against a measured one."}, "notes": ["Strongest means of largest area. Widths aren't calculated, and a narrow line may stand taller.", "Only a few kinds of bond are examined in naming a mode's motion, so it may also stretch others.", "The remaining notes are on the crystal's structure and ground state.", "The gap in r²SCAN is typically 20 to 30% too narrow, by our tests."], "caution": "Some of these results are doubtful; see the notes after them.", "structure": {"origin_choice": 2, "cell": {"a": 6.289, "b": 11.735, "c": 12.999}, "sites": [["Ba", "8a", 0.125, 0.125, 0.125], ["Be", "16g", 0.125, 0.125, 0.5326], ["B", "16f", 0.125, 0.4102, 0.125], ["O", "16f", 0.125, 0.5273, 0.125], ["O", "32h", 0.0819, 0.3521, 0.0361]], "relaxed_in": "r²SCAN", "starting_structure": "a measured one from the Crystallography Open Database"}, "values": {"lines_allowed_by_symmetry": 33, "strongest_line_cm-1": 1031, "strongest_line_percent_of_area": 19, "strongest_line_efficiency_1e-9_per_cm_per_sr": 9.8, "total_efficiency_1e-9_per_cm_per_sr": 51, "lines": [{"frequency_cm-1": 60, "symmetry": "B3g", "area_percent_of_strongest": 11, "kinetic_energy_and_motion": "Ba 71%, O 26%"}, {"frequency_cm-1": 88, "symmetry": "B2g", "area_percent_of_strongest": 2, "kinetic_energy_and_motion": "Ba 100%"}, {"frequency_cm-1": 100, "symmetry": "B1g", "area_percent_of_strongest": 19, "kinetic_energy_and_motion": "Ba 82%, O 16%"}, {"frequency_cm-1": 108, "symmetry": "B3g", "area_percent_of_strongest": 14, "kinetic_energy_and_motion": "O 68%, Ba 22%; turns BO₃ groups"}, {"frequency_cm-1": 132, "symmetry": "B1g", "area_percent_of_strongest": 25, "kinetic_energy_and_motion": "O 78%, Ba 16%; turns BO₃ groups"}, {"frequency_cm-1": 167, "symmetry": "B3g", "area_percent_of_strongest": "<1", "kinetic_energy_and_motion": "O 79%"}, {"frequency_cm-1": 199, "symmetry": "B1g", "area_percent_of_strongest": 13, "kinetic_energy_and_motion": "O 87%; turns BO₃ groups"}, {"frequency_cm-1": 203, "symmetry": "B2g", "area_percent_of_strongest": 66, "kinetic_energy_and_motion": "O 92%; turns BO₃ groups"}, {"frequency_cm-1": 230, "symmetry": "B3g", "area_percent_of_strongest": 1, "kinetic_energy_and_motion": "O 78%"}, {"frequency_cm-1": 264, "symmetry": "B2g", "area_percent_of_strongest": 1, "kinetic_energy_and_motion": "O 81%, B 17%; shifts BO₃ groups"}, {"frequency_cm-1": 303, "symmetry": "Ag", "area_percent_of_strongest": 90, "kinetic_energy_and_motion": "O 90%; shifts BO₃ groups"}, {"frequency_cm-1": 339, "symmetry": "B1g", "area_percent_of_strongest": "<1", "kinetic_energy_and_motion": "O 74%, B 19%; shifts BO₃ groups"}, {"frequency_cm-1": 379, "symmetry": "B3g", "area_percent_of_strongest": 13, "kinetic_energy_and_motion": "O 81%, B 16%; shifts BO₃ groups"}, {"frequency_cm-1": 449, "symmetry": "Ag", "area_percent_of_strongest": 70, "kinetic_energy_and_motion": "O 93%; turns BO₃ groups"}, {"frequency_cm-1": 453, "symmetry": "B1g", "area_percent_of_strongest": 6, "kinetic_energy_and_motion": "O 69%, B 20%"}, {"frequency_cm-1": 477, "symmetry": "B2g", "area_percent_of_strongest": "<1", "kinetic_energy_and_motion": "Be 48%, O 46%"}, {"frequency_cm-1": 568, "symmetry": "B3g", "area_percent_of_strongest": "<1", "kinetic_energy_and_motion": "Be 86%; stretches Be–O"}, {"frequency_cm-1": 581, "symmetry": "B1g", "area_percent_of_strongest": "<1", "kinetic_energy_and_motion": "O 78%, Be 17%"}, {"frequency_cm-1": 615, "symmetry": "Ag", "area_percent_of_strongest": 26, "kinetic_energy_and_motion": "O 55%, Be 34%; bends BO₃ groups"}, {"frequency_cm-1": 675, "symmetry": "B3g", "area_percent_of_strongest": 1, "kinetic_energy_and_motion": "O 86%; bends BO₃ groups"}, {"frequency_cm-1": 695, "symmetry": "B2g", "area_percent_of_strongest": 9, "kinetic_energy_and_motion": "Be 71%, O 27%"}, {"frequency_cm-1": 713, "symmetry": "B3g", "area_percent_of_strongest": "<1", "kinetic_energy_and_motion": "B 72%, O 18%; bends BO₃ groups"}, {"frequency_cm-1": 770, "symmetry": "B1g", "area_percent_of_strongest": 2, "kinetic_energy_and_motion": "B 57%, O 30%; bends BO₃ groups"}, {"frequency_cm-1": 800, "symmetry": "B1g", "area_percent_of_strongest": "<1", "kinetic_energy_and_motion": "O 43%, Be 42%, B 15%; stretches Be–O"}, {"frequency_cm-1": 829, "symmetry": "B2g", "area_percent_of_strongest": "<1", "kinetic_energy_and_motion": "Be 54%, O 45%; stretches Be–O"}, {"frequency_cm-1": 830, "symmetry": "B3g", "area_percent_of_strongest": "<1", "kinetic_energy_and_motion": "Be 68%, O 26%; stretches Be–O"}, {"frequency_cm-1": 852, "symmetry": "Ag", "area_percent_of_strongest": 13, "kinetic_energy_and_motion": "Be 63%, O 35%; stretches Be–O"}, {"frequency_cm-1": 1024, "symmetry": "B2g", "area_percent_of_strongest": "<1", "kinetic_energy_and_motion": "O 84%, Be 15%; stretches B–O symmetrically"}, {"frequency_cm-1": 1031, "symmetry": "Ag", "area_percent_of_strongest": 100, "kinetic_energy_and_motion": "O 96%; stretches B–O symmetrically"}, {"frequency_cm-1": 1304, "symmetry": "B3g", "area_percent_of_strongest": 9, "kinetic_energy_and_motion": "B 73%, O 26%; stretches B–O antisymmetrically"}, {"frequency_cm-1": 1304, "symmetry": "B2g", "area_percent_of_strongest": 12, "kinetic_energy_and_motion": "B 73%, O 25%; stretches B–O antisymmetrically"}, {"frequency_cm-1": 1311, "symmetry": "Ag", "area_percent_of_strongest": 14, "kinetic_energy_and_motion": "B 66%, O 32%; stretches B–O antisymmetrically"}, {"frequency_cm-1": 1380, "symmetry": "B1g", "area_percent_of_strongest": "<1", "kinetic_energy_and_motion": "B 73%, O 26%; stretches B–O antisymmetrically"}], "optical_modes_by_where_symmetry_allows_them": {"Raman": "6Ag + 9B1g + 8B2g + 10B3g", "infrared": "8B1u + 7B2u + 9B3u", "neither Raman nor infrared": "6Au"}, "mean_electronic_permittivity": 2.83}, "ground_state": {"method": "r²SCAN", "program": "dft", "energy_above_hull_meV_per_atom": 0, "magnetic_order": "none"}, "notes_on_the_results": {"notes": ["The line at 303 cm⁻¹ is 90% as strong as the strongest, so a small error could make them change places.", "In the vibration at 1031 cm⁻¹, with the largest move of an atom taken as 0.1 Å, the first-order changes of length include +0.06 to +0.12 Å for B–O (1.37 Å long), −0.08 to −0.05 Å for Be–O (1.60 to 1.66 Å long, and changing most at 1.60) and −0.04 to 0.00 Å for Ba–O (2.80 to 3.35 Å long, and changing most at 2.80).", "For the three strongest lines, the sites with at least 15% of the kinetic energy are: O2 (65%) and O1 (31%) in the Ag line at 1031 cm⁻¹; O2 (82%) in the Ag line at 303 cm⁻¹; O2 (87%) in the Ag line at 449 cm⁻¹. An element's sites are numbered in the structure's order.", "A separate calculation of its harmonic spectrum, by frozen waves, found no imaginary mode at its own wavevectors."]}, "run_times": {"this_property": ["r²SCAN DFPT Γ-point phonons, permittivity and Born charges with their ground state (22 atoms, 45 k-points, further k-points of its own for the field's response): 23 s on 16 vCPUs (AMD EPYC).", "r²SCAN DFPT Raman tensors and χ⁽²⁾ with their ground state (22 atoms, 3×3×3 k-mesh, further k-points of its own for the field's response): 38 s on 16 vCPUs (Intel Xeon).", "Together these used 16 vCPU-minutes."]}}